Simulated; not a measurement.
{"formula": "Sc3ZrC2Se2", "space_group": "P3m1", "property": "plasma frequency and Fermi velocity", "method": {"name": "r²SCAN", "program": "The DFT code and BoltzTraP2 26.3.1", "known_error": "In our tests on 28 metals, its plasma frequencies missed the measured ones by 13% in the median and were mostly too high, most of all in the magnets Fe and FeSn, at 1.7 and 2.6 times the measured."}, "notes": ["BoltzTraP2 interpolated the bands from 518 irreducible k-points. The sums over the Fermi surface are at 300 K, without spin–orbit coupling. The plasma frequency is Drude's, unscreened. All electrons are taken to have one mean free path λ, which isn't calculated. Correlations that make electrons heavier are left out."], "structure": {"cell": {"a": 3.499, "c": 12.365}, "sites": [["Sc", "1a", 0, 0, 0], ["Sc", "1a", 0, 0, 0.2994], ["Sc", "1b", "1/3", "2/3", 0.4934], ["Zr", "1b", "1/3", "2/3", 0.8024], ["C", "1c", "2/3", "1/3", 0.3989], ["C", "1c", "2/3", "1/3", 0.8971], ["Se", "1a", 0, 0, 0.6489], ["Se", "1b", "1/3", "2/3", 0.1489]], "relaxed_in": "r²SCAN", "starting_structure": "a calculated one from the Open Quantum Materials Database"}, "values": {"plasma_frequency_eV": 2.83, "rms_fermi_velocity_1e5_m_per_s": 4.03, "resistivity_times_mean_free_path_1e-16_ohm_m2": 25.7, "lowest_plasma_frequency_eV": 0.64, "highest_plasma_frequency_eV": 3.43, "resistivity_times_mean_free_path_along_best_axis_1e-16_ohm_m2": 17.6, "resistivity_times_mean_free_path_along_worst_axis_1e-16_ohm_m2": 338}, "ground_state": {"method": "r²SCAN", "program": "dft", "energy_above_hull_meV_per_atom": 29, "magnetic_order": "none"}, "notes_on_the_results": {"notes": ["The plasma frequency is 3.43 eV in the ab plane and 0.64 along c, with a root mean square of 2.83. On their own k-mesh, these sums have 0.31 states per eV and atom at the Fermi level.", "The resistivity times λ is 17.6 × 10⁻¹⁶ Ω m² in the ab plane and 338 along c, with a harmonic mean of 25.7."]}, "run_times": {"this_property": ["r²SCAN single point with band energies (8 atoms, 450 k-points, bands at 77 k-points): 23 s on 4 vCPUs (AMD EPYC).", "r²SCAN single point with band energies, 4 runs (8 atoms, 450 k-points): from 11 s (bands at 182 k-points) to 17 s (bands at 320 k-points) on 16 vCPUs (AMD EPYC), summing to 61 s.", "BoltzTraP2, band interpolation and Boltzmann transport, 3 runs (8 atoms, 4 bands): from 4 s (182 irreducible k-points) to 5 s (518 irreducible k-points) on 4 vCPUs (AMD EPYC), summing to 14 s.", "Together these used 19 vCPU-minutes."]}}